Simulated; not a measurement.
{"formula": "HfNiRhSn", "space_group": "F-43m", "property": "relaxed structure and formation energy", "method": {"name": "r²SCAN", "program": "dft", "known_error": "On alloys and other crystals with few anions or none in our tests, it missed measured formation enthalpies by 0.05 eV per atom and volumes by 1.5% on average. Its competing phases and elements may have used any of our builds. Put on one zero, their energies agreed within 0.13 meV per atom in nine of ten, but about one magnetic run in fifty ended in another state."}, "notes": ["A learned potential took the relaxation's first steps, and DFT finished it. No distortion of lower symmetry was looked for, except any that an order of spins or orbitals brings, so the crystal may be unstable against one.", "The values with spin–orbit coupling rest on a further run, with no atom moved. All the others leave it out.", "The hull is built from a list of measured and predicted phases of these elements, in the same method. Most of those were relaxed by a learned potential and then loosely by DFT, which in a few left the potential's cell as it was.", "In our tests the cohesive energies of 22 transition metals missed by 0.4 eV per atom on average, and a compound carries its elements' errors in proportion.", "The states at the Fermi level are averaged over about 0.1 eV.", "Our list of phases has no other structure of this formula, so none was compared.", "r²SCAN puts grey tin, the reference for Sn, about 0.1 eV per atom too far below white tin, the metal (against the real difference in Mehl et al., arXiv:2010.07168). So a metal's formation energy can be about 0.1 eV too high for each Sn atom, as our fit to measured intermetallics also finds, with a wide scatter. That changes its energy above the hull only where elemental Sn is a competing phase."], "values": {"formation_energy_eV_per_atom": -0.615, "energy_above_hull_meV_per_atom": 90, "cohesive_energy_eV_per_atom": 5.54, "band_gap_eV": 0.0, "states_at_fermi_level_per_eV_per_atom": 0.61, "unenhanced_sommerfeld_coefficient_mJ_per_K2_per_mol_of_atoms": 1.43, "density_g_per_cm3": 11.85, "volume_Å3_per_atom": 16.08, "magnetic_order": "none", "formation_energy_with_spin_orbit_eV_per_atom": -0.614, "band_gap_with_spin_orbit_eV": 0.0, "states_at_fermi_level_with_spin_orbit_per_eV_per_atom": 0.61, "dimensions_of_bonding": 3, "is_polar": false, "nearest_neighbours_Å": {"Hf–Ni": 2.75, "Hf–Rh": 2.75, "Ni–Sn": 2.75}, "neighbours": {"Hf": "4 Ni at 2.75 Å, 4 Rh at 2.75 Å and 6 Sn at 3.18 Å", "Ni": "4 Sn at 2.75 Å, 4 Hf at 2.75 Å and 6 Rh at 3.18 Å", "Rh": "4 Hf at 2.75 Å, 4 Sn at 2.75 Å and 6 Ni at 3.18 Å", "Sn": "4 Ni at 2.75 Å, 4 Rh at 2.75 Å and 6 Hf at 3.18 Å"}, "lowest_mixture_of_other_formulas": [{"formula": "HfNiSn", "space_group": "F-43m", "share_of_atoms": 0.412, "formation_energy_eV_per_atom": -0.681, "structure_is_from": "the Materials Project"}, {"formula": "Hf2Rh5Sn", "space_group": "Pbam", "share_of_atoms": 0.4, "formation_energy_eV_per_atom": -0.919, "structure_is_from": "Alexandria"}, {"formula": "Ni6Sn5", "space_group": "C2/c", "share_of_atoms": 0.138, "formation_energy_eV_per_atom": -0.226, "structure_is_from": "our own calculations"}, {"formula": "HfNi3", "space_group": "R-3m", "share_of_atoms": 0.05, "formation_energy_eV_per_atom": -0.498, "structure_is_from": "the Materials Project"}], "energy_above_that_mixture_meV_per_atom": 90}, "structure": {"cell": {"a": 6.36}, "sites": [["Hf", "4a", 0, 0, 0], ["Ni", "4c", 0.25, 0.25, 0.25], ["Rh", "4d", 0.75, 0.75, 0.75], ["Sn", "4b", 0.5, 0.5, 0.5]], "relaxed_in": "r²SCAN", "before_relaxation": {"source": "a calculated one from the Open Quantum Materials Database", "space_group": "F-43m", "cell": {"a": 6.404}, "sites": [["Hf", "4a", 0, 0, 0], ["Ni", "4c", 0.25, 0.25, 0.25], ["Rh", "4d", 0.75, 0.75, 0.75], ["Sn", "4b", 0.5, 0.5, 0.5]]}}, "notes_on_the_results": {"notes": ["The formation energy is relative to hcp Hf, ferromagnetic fcc Ni, fcc Rh and grey Sn.", "No lower state came from starting with parallel or opposed spins. The first, coarse run had moments, which died in the relaxation."]}, "run_times": {"relaxation_and_ground_state": ["The learned potential PET-OMat, first guess at the structure, which DFT may not use (4 atoms): 9 s on 4 vCPUs (AMD EPYC).", "r²SCAN single point, 7 runs: from 6 s (4 atoms, 8×8×8 k-mesh, light settings) to 23 s (8 atoms, 256 k-points, spin-polarised, light settings) on 4 vCPUs (AMD EPYC), summing to 87 s.", "r²SCAN relaxation, 3 runs (4 atoms, 4 steps): from 14 s (8×8×8 k-mesh, spin-polarised) to 28 s (15×15×15 k-mesh) on 4 vCPUs (AMD EPYC), summing to 56 s.", "r²SCAN single point with band energies (4 atoms, 9×9×9 k-mesh, bands at 132 k-points): 10 s on 4 vCPUs (AMD EPYC).", "r²SCAN single point with density of states (4 atoms, 13×13×13 k-mesh): 13 s on 4 vCPUs (AMD EPYC).", "r²SCAN+SOC single point with density of states (4 atoms, 13×13×13 k-mesh): 11 s on 16 vCPUs (AMD EPYC).", "Together these used 15 vCPU-minutes."]}}